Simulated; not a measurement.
{"formula": "CaBiO2Br", "space_group": "P2_1/m", "property": "orbital make-up of the electronic states", "method": {"name": "r²SCAN, with Löwdin's projections of the states", "program": "our DFT code", "known_error": "In our tests on 61 crystals, our DFT code and VASP agreed within 0.05 eV on a centre and 1 point on a share nine times in ten, but another choice of orbitals often changes a share by 10 to 60% of itself, and typically moves a centre by 0.1 eV, or by 0.3 for an early metal's d and 0.7 for a metal's p."}, "notes": ["Our DFT code projects the states on free atoms' orbitals, made orthogonal by Löwdin's method, and our own script averages over energy, so counts and shares are approximate.", "A shell's centre is the mean energy of the middle 80% of its filled states, over all its element's atoms, and its marks are the means around their 10% and 90% points. Its count includes its share of the bonds, so a formally empty shell has one too.", "What a shell has below the lowest energy that is counted, as in the 2s bands of N, O and F, is left out, so its count can be short.", "Energies are from the valence-band top, and states are counted down to −12 eV, or −17 for Bi 6s. A shell may have gaps between its marks, so its centre is a mean and needn't be a level. Weight in a distant band can pull a mark far out, and the centre too.", "The shares of the highest filled and the lowest empty state are means over any states that are degenerate with them. Those within 0.3 eV can differ, since a flatter band nearby can outweigh that state.", "The rest of the states lies in shells that aren't named, such as most elements' outer s, or in no orbital, as between the atoms. Most metals' empty p shells aren't projected on, so their neighbours' counts and shares take in part of that weight.", "The empty d shell of Ca is projected on for the shares, and not for the counts.", "The d shell of Ca is wide enough to take in part of the neighbours' states, so its weight in the filled states can be too high.", "These states are calculated without spin–orbit coupling, which would split Bi 6p and Br 4p.", "The remaining notes are on the crystal's structure and ground state.", "With spin–orbit coupling a gap in r²SCAN is usually too narrow, so it needn't be nearer the real one than the gap without."], "structure": {"cell": {"a": 6.757, "b": 4.131, "c": 7.803, "beta": 104.6}, "sites": [["Ca", "2e", 0.1619, 0.25, 0.4187], ["Bi", "2e", 0.1665, 0.25, 0.9055], ["O", "2e", 0.9761, 0.25, 0.1004], ["O", "2e", 0.9899, 0.25, 0.6432], ["Br", "2e", 0.5558, 0.25, 0.3074]], "relaxed_in": "r²SCAN", "starting_structure": "a calculated one, made by putting other elements into a structure from the Materials Project or the Crystallography Open Database and relaxing it with the learned potential PET-OMat"}, "values": {"filled_shells": {"Bi 6s": {"electrons_per_atom": 1.7, "centre_eV": -8.14, "lower_mark_eV": -9.6, "upper_mark_eV": -1.1}, "Bi 6p": {"electrons_per_atom": 1.5, "centre_eV": -3.06, "lower_mark_eV": -4.4, "upper_mark_eV": -1.0}, "O 2p": {"electrons_per_atom": 5.1, "centre_eV": -2.0, "lower_mark_eV": -4.6, "upper_mark_eV": -0.7}, "Br 4p": {"electrons_per_atom": 5.7, "centre_eV": -1.68, "lower_mark_eV": -2.9, "upper_mark_eV": -0.8}}, "shares_within_0.3_eV_of_the_valence_band_top_percent": {"O 2p": 48, "Br 4p": 26, "Bi 6s": 13, "Bi 6p": 8, "Ca 3d": 2, "the rest": 2}, "shares_within_0.3_eV_of_the_conduction_band_bottom_percent": {"Bi 6p": 62, "O 2p": 10, "Ca 3d": 6, "Br 4p": 2, "Bi 6s": 1, "the rest": 19}, "shares_of_the_highest_filled_state_percent": {"O 2p": 46, "Br 4p": 28, "Bi 6s": 14, "Bi 6p": 7, "Ca 3d": 2, "the rest": 2}, "shares_of_the_lowest_empty_state_percent": {"Bi 6p": 65, "O 2p": 8, "Ca 3d": 5, "Br 4p": 2, "the rest": 19}}, "ground_state": {"method": "r²SCAN", "program": "our DFT code", "energy_above_hull_meV_per_atom": 0, "magnetic_order": "none"}, "notes_on_the_results": {"notes": ["The remaining notes are on the crystal's structure and ground state.", "Without spin–orbit coupling, a wide gap in r²SCAN of an oxide of Bi is typically within about 10% of the measured edge of absorption."]}, "run_times": {"this_property": ["Our DFT code, r²SCAN single point with density of states, 2 runs (10 atoms, 96 k-points, 1,008-point k-mesh for the density of states): 20 to 33 s each on 16 vCPUs (Intel Xeon).", "Of these, the runs added for the analysis of the shells (methods run: r²SCAN) used 8.8 vCPU-minutes.", "Of these, the runs added for the analysis of the band edges (methods run: r²SCAN) used 5.3 vCPU-minutes.", "A calculation may also rest on runs that weren't added for it."]}}